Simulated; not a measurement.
{"formula": "K2SeCl4", "space_group": "I4/mmm", "property": "orbital make-up of the electronic states", "method": {"name": "r²SCAN+rVV10, with Löwdin's projections of the states", "program": "our DFT code", "known_error": "In our tests on 61 crystals, our DFT code and VASP agreed within 0.05 eV on a centre and 1 point on a share nine times in ten, but another choice of orbitals often changes a share by 10 to 60% of itself, and typically moves a centre by 0.1 eV, or by 0.3 for an early metal's d and 0.7 for a metal's p."}, "notes": ["Our DFT code projects the states on free atoms' orbitals, made orthogonal by Löwdin's method, and our own script averages over energy, so counts and shares are approximate.", "A shell's centre is the mean energy of the middle 80% of its filled states, over all its element's atoms, and its marks are the means around their 10% and 90% points. Its count includes its share of the bonds, so a formally empty shell has one too.", "Energies are from the valence-band top, and states are counted down to −17 eV. A shell may have gaps between its marks, so its centre is a mean and needn't be a level. Weight in a distant band can pull a mark far out, and the centre too.", "The shares of the highest filled and the lowest empty state are means over any states that are degenerate with them. Those within 0.3 eV can differ, since a flatter band nearby can outweigh that state.", "The rest of the states lies in shells that aren't named, such as most elements' outer s, or in no orbital, as between the atoms. Most metals' empty p shells aren't projected on, so their neighbours' counts and shares take in part of that weight.", "These states are calculated without spin–orbit coupling, which would split Se 4p.", "The remaining notes are on the crystal's structure and ground state.", "The gap of a halide in r²SCAN+rVV10 is typically 25 to 35% too narrow, by our tests."], "structure": {"cell": {"a": 7.069, "c": 8.042}, "sites": [["K", "4d", 0, 0.5, 0.25], ["Se", "2a", 0, 0, 0], ["Cl", "8h", 0.2457, 0.2457, 0]], "relaxed_in": "r²SCAN+rVV10", "starting_structure": "a calculated one from the Alexandria database"}, "values": {"filled_shells": {"K 3p": {"electrons_per_atom": 6.0, "centre_eV": -12.51, "lower_mark_eV": -12.6, "upper_mark_eV": -12.4}, "Se 4p": {"electrons_per_atom": 3.7, "centre_eV": null, "lower_mark_eV": null, "upper_mark_eV": 0.0}, "Cl 3p": {"electrons_per_atom": 5.5, "centre_eV": -2.54, "lower_mark_eV": -4.5, "upper_mark_eV": -1.5}}, "shares_within_0.3_eV_of_the_valence_band_top_percent": {"Se 4p": 68, "Cl 3p": 31, "the rest": 1}, "shares_within_0.3_eV_of_the_conduction_band_bottom_percent": {"Se 4p": 54, "Cl 3p": 35, "the rest": 11}, "shares_of_the_highest_filled_state_percent": {"Se 4p": 67, "Cl 3p": 33, "the rest": 1}, "shares_of_the_lowest_empty_state_percent": {"Se 4p": 54, "Cl 3p": 33, "the rest": 13}}, "ground_state": {"method": "r²SCAN+rVV10", "program": "our DFT code", "energy_above_hull_meV_per_atom": 35, "magnetic_order": "none"}, "notes_on_the_results": {"notes": ["Part of Se 4p lies far down, among the s bands, which pull its lower mark down to −8.2 eV, and can pull its centre too, which comes out at −2.89 eV, so neither is given as a value.", "The highest energy at which K 3p holds most of the states is −12.38 eV, and the next band begins 0.45 eV above that."]}, "run_times": {"this_property": ["Our DFT code, r²SCAN+rVV10 single point with density of states (7 atoms, 5×5×5 k-mesh, 11×11×11 k-mesh for the density of states): 5 s on 16 vCPUs (AMD EPYC)."]}}